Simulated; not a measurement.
{"film": "Ti5Si3", "face": "Ti₅Si₃(0001)", "precursor": "Ti(CH3)2Cp2", "co_reactants": ["SiH4", "H2"], "abbreviations": {"CpH": "cyclopentadiene, C5H6", "Cp": "cyclopentadienyl, C5H5"}, "about": "A calculated cycle of thermal atomic layer deposition (ALD), in growth on one face of the film itself, so it says nothing of nucleation on another material. Its values are calculated, and use a measurement only where they say so. The precursor and the process may never have been tried, and volatility wasn't calculated. * marks an adsorbed species, (g) a gas and (s) a solid. Formulas show which atoms are joined, and no multiple bonds.", "caveat": "In rev-vdW-DF2's tests of this slab with Cl, CO and an adatom, a finer k-mesh than the energies' moved an energy of adsorption by up to 0.005 eV (0.2%), and more held layers by 0.08 eV (3.8%), where the percentages are of those energies' mean size. The moments lie in the slab's held underside, and the calculated crystal has none. They vary by a few μB a cell with the method and the k-mesh, at little cost in energy. r²SCAN+rVV10 would make the clean slab a stronger magnet, and 10 meV an atom lower than without spin, but that state isn't used.", "series": ["Thermal ALD on Ti₅Si₃(0001) with SiH4 and then H2, in which the metal's precursor changes", "Thermal ALD on Ti₅Si₃(0001) from Ti(CH3)2Cp2, in which the co-reactant changes", "Thermal ALD from Ti(CH3)2Cp2 and SiH4 and then H2, in which the film or its face changes"], "conditions": "Ti(CH3)2Cp2 at 10 Pa for 2 s, then SiH4 at 100 Pa for 10 s, then H2 at 100 Pa for 10 s, each followed by 5 s in vacuum.", "method": {"slab": "The slab was cut from the crystal at rev-vdW-DF2's lattice (a = 7.444, c = 5.105 Å), and is 7.7 Å thick, with its lowest 53% of atoms held and Si and Ti outermost. In rev-vdW-DF2 it had the lowest surface energy of 13 endings of 3 low-index faces that aren't polar, each in its smallest cell, at chemical potentials midway between those of the film's equilibria with its two neighbouring solids. It's a magnet in rev-vdW-DF2, with up to 0.3 μB on an atom, and the learned potentials that proposed its structures take no spin.", "dft": "Plane-wave PAW DFT in our DFT code. Each adsorbed fragment and each step was calculated alone on a slab about 11 to 14 Å wide. Learned potentials proposed poses and paths, and rev-vdW-DF2 gave the structures and the adsorbates' harmonic vibrations. r²SCAN+rVV10, optB88-vdW and RPBE are single points on those. optB88-vdW is close kin to rev-vdW-DF2, so their agreement shows little. RPBE has no dispersion, and can leave a molecule unbound on those structures, which acts as a false barrier to its landing, so its kinetics means little for bulky precursors. r²SCAN+rVV10 would make this slab a magnet, so for states with a moment it ran without spin, and rev-vdW-DF2's change with spin was added. ", "network": "The steps were listed by rule: the loss of each ligand, the scissions of small fragments, chosen transfers of H and of ligands, and the ways to volatile products. A step outside that list may be faster. A metal complex or silane that any of our cycles doses is taken only in the pose in which it lands, even where a step makes it on the face. Some have a form that is lower by 0.2 to about 2 eV, so such a step can be far too slow. A larger ligand breaks down only by the one or two routes that a rough search with the learned potential PET-MAD found easiest, and takes H in one order. That choice matters: for one Ru precursor, adding other cycles' carbon fragments cut the growth 7 to 600 times, and the precursor's own deposition thousands of times.", "rates": "Harmonic transition-state theory, on the adsorbates' own modes less a saddle's lowest, with those under 50 cm⁻¹ raised to that, and ideal gases with their full entropy. There's no tunnelling, and equivalent paths count once. Diffusion and a molecule's landing in its adsorbed state are assumed to have no barrier. An atom joins or leaves a solid, with no barrier, as a bare adatom. On a flat face a lone one usually lies well above the solid, so the last ligand may leave more easily at a real step or island. A metal atom can also do so with one of the face's O, as at a kink, and in a further run with one halogen. Either can give etching, which may or may not be real. Where DFT's layers of a compound film's own elements, or of Al or Zn, gather into islands, atoms also pass straight between those and the solids, which can speed etching as well as growth, though a step's values are a lone adatom's. Other atoms first have to leave theirs.", "simulation": "Our own mean-field rate equations, with 15 sites a nm² and nothing fitted to measurements, ran from the clean face for up to 100 cycles. Residues can go on building up for thousands, so even a growth that isn't marked as still changing may later fall, or stop. By-products never return, one with a metal, Si or B but no C or H leaves no faster than its vapour pressure in that functional allows (where it isn't also a reactant, and the calculated solids and 100 Pa of O2 can make it up; RPBE's is often many powers of ten above the others', and can give false etching), and the face keeps its structure. In a cycle, residues stay on top and block the face, and a solid that their chemical potentials favour is only noted. The precursor was also run by itself, on the steps that all its cycles on this face share, and once more with its metal's carbides, nitrides, oxides and phosphides free to grow and one atomic layer of the film within reach. Any carbon of its own can also become graphite, with no barrier, in a third such run, and in no other. In those three its own O, and its N except on a nitride, are crowded as its other fragments are. No other solid has a surface of its own, so the model can miss the growth of an oxide that ends a real window. The cycles ended sooner only where they repeated exactly, or were very slow to integrate. Any others are marked as still changing if their deposit varied by over 5% plus 0.005 atoms a nm² in the last 30, unless they swing. A swing's mean can depend on the time steps. The metal and each calculated compound of the film's two elements can grow, with no barrier to nucleation or to mixing, though a bare metal atom reaches a compound only through its pure solid, and one atomic layer of the earlier film can react in each cycle, or in the whole of a reactant's run by itself. Many windows rest on that depth. Si or B that nothing takes up stays adsorbed, so its dose limits itself by assumption. Bare foreign adatoms that are under 1e-20 a site name no solid, unless the face also holds islands of them, or bare carbon chains.", "crowding": "A fragment's binding weakens as in DFT's layers of it, or of one with the same two or more atoms other than H, and steeply beyond the densest, which a small cell can make too sharp for a large ligand. Any other, and NH3, is raised by the layer's spreading pressure times its van der Waals footprint, and if it's volatile by at most its binding. Any attraction in DFT's layers is left out, unless single atoms gather into islands. A gas with a calculated vapour pressure counts as volatile above 1e-4 Pa, a sharp switch that can itself start or stop the growth. Only this cycle's own layers lend their curves, so another cycle on this face may crowd the same fragment differently. A molecule that may lie on top of the layer takes almost no room, so one that evaporates slowly can pile up past a layer. A metal complex's saddle is raised as its reactants are, and any other by the mean of its two sides. There are no hydrogen bonds between unlike species, so NH3 and H2O are hindered too much. In 5678 of our rev-vdW-DF2 calculations of a fragment or a saddle in a layer of another, made after this rule was chosen, the mean rise was 0.52 eV, and 0.80 eV by this rule, whose mean error was 0.50 eV (77% of the rises' mean size). 40% of those layers were of O, CO, Cl or F, and 75% on pure metals. A full layer can jam, since a step's products need their whole size in it, which can give a false lack of growth. Growth can be very sensitive to those sizes: making one residue 7% smaller cut one cycle's a hundredfold, and giving fragments that differ only in H their own sizes, in place of one, moved some onsets by over 200 K, in several functionals alike. The model also assumes that H crowds only H, that bare metal atoms crowd only each other, that a co-reactant's own O, N, halogen, Si, B, Al or Zn species crowd only each other (but for O beside a halide or oxide precursor), and that all the rest crowd each other. In DFT's layers those groups do crowd each other. The assumption stands in for a real layer's defects and for reactions on top of it, so the groups' amounts can add up to more than a real face holds. One further run has a single group. Where a layer was calculated in two cells, and its lone fragment binds more strongly in the wider one than in the narrower, that gain is left out, as is any smaller repulsion."}, "checks_against_measurements": ["This model missed our pass mark against published processes (70% of each outcome right, and temperatures within 50 K, better than guessing their median and 75% in order). So did an earlier version, whose cases guided its changes. It ran at its own doses, on flat faces, and is fitted to no case, but wasn't built blind to any. Growth counted, self-limited or not, at any temperature that the paper tried, unless one foreign solid stayed favoured. The figures are rev-vdW-DF2's. Its new cases are too few for a pass. Of 6 processes that grew the metal, it grew it in 3, but all of those are just old cases with one more dose. In 6 that grew an oxide or a nitride, it grew no metal, but nothing else either. For 7 precursors, its temperatures of decomposition were a mean 219 K from the published ones (42% of the absolute temperature; +162 K with its sign), or 120 K (23%; +40 K) if their carbon can become graphite, against 85 K for guessing their median. Many of the published ones are only upper bounds, and one is disputed. On the old cases, which are no test of the changes, it grew the metal in 19 of the 24 that did (RPBE in 4, and rev-vdW-DF2 in 2 if every adsorbate crowds every other), and wrongly in 3 of the 11 that didn't. It was off by 78 K (16%; +58 K) in 18 lowest reported temperatures of growth, against 47 K for guessing, and by 267 K (50%; +255 K) in 8 of decomposition, or 126 K (24%; +37 K) with graphite, against 86 K. Temperatures outside 50 to 650 °C count as those ends, and without graphite 9 of the 15 precursors didn't decompose below 650 °C. Most of the processes that grew the metal burn the ligands of Ru, Rh or Ir, and none confirms the model's growth from a chloride, or of a silicide or an aluminide.", "The model also missed our pass mark on published processes for Co, Cu, Ni, Pt, W and four nitrides, with no silicide or aluminide among them. They were listed beforehand, but the model was then changed after runs on closely related cycles, and a few weren't calculated. In rev-vdW-DF2 it grew the metal in 13 of 15 that did (7 if every adsorbate crowds every other, and 4 in RPBE), though two of those were only a Cu precursor's own decomposition. The count stayed at 13 until more of nitrogen's steps were added, which made it 14, but that came after these results had been seen, so the gain is no test. It grew the metal in just 2 of 12 more that had been set aside as poorer tests. It grew a conducting nitride in 2 of 10 that did, and only from 450 °C. Of 28 that gave an oxide, another nitride or nothing, it wrongly grew the conductor in 11 (4 with that crowding), and nothing in 14. With O₂ or O₃ as the only co-reactant, all 12 processes of Co, Cu, Ni and W really gave oxides, but it gave the metal in 7. It was off by a mean 122 K (23% of the absolute temperature; +89 K with its sign) in 11 lowest reported temperatures of growth, most of all on the nitrides, against 79 K for guessing their median. In 11 temperatures of decomposition, many only bounds and none on Cu or Ni, it was off by 264 K (51%; +264 K), or 135 K (26%; +84 K) with graphite, against 66 K. Those figures count as 650 °C the 2 that didn't grow below that, and the 7 that didn't decompose (1 with graphite).", "Against the tabulated enthalpies of 26 whole reactions of 12 precursors (halides, carbonyls and RuO₄), for each molecule of precursor, the mean absolute error was 1.57 eV (47% of the mean size) in rev-vdW-DF2, 1.59 (47%) in r²SCAN+rVV10, 1.94 (57%) in optB88-vdW and 1.76 (52%) in RPBE. Every one was too far uphill in every method, so the methods' spread doesn't show this error. VASP repeated three of them in all but RPBE, and was a further 0.05 to 0.36 eV uphill (2% to 13% of the error). In rev-vdW-DF2, 93 differences between them of over 0.3 eV (5.1 on average) were 15% off, and 95% had the right sign. So rev-vdW-DF2 missed our pass mark (0.5 eV and 15%). For 3 that burn two precursors' ligands, the mean absolute error was 5.53 eV (8.9% of the mean size) in rev-vdW-DF2, 4.46 (7.1%) in r²SCAN+rVV10, 5.67 (9.1%) in optB88-vdW and 4.88 (7.8%) in RPBE. So rev-vdW-DF2 missed our pass mark (the same).", "Against 15 barriers of small molecules on Ru, Rh, Ir and NiAl, derived from measurements (three are those of functionals that match molecular beams, one of them RPBE), the mean absolute error was 0.41 eV (46% of the mean size) in rev-vdW-DF2, 0.50 (55%) in r²SCAN+rVV10, 0.35 (39%) in optB88-vdW and 0.16 (18%) in RPBE. On average rev-vdW-DF2 put the 7 from the gas 0.56 eV (77%) too low, the 5 splittings on the surface 0.29 eV (31%) too low and the 3 recombinations 0.28 eV (22%) too high. In rev-vdW-DF2, 29 differences between them of over 0.2 eV (0.87 on average) were 58% off, and 86% had the right sign. So rev-vdW-DF2 missed our pass mark (0.2 eV and 25%, with differences under 50% off and 85% right in sign). RPBE met it. Trends between faces are barely tested. No measured case had a halogen, a precursor or a large ligand, or was on Mo or a silicide.", "Against 9 binding energies of H, O and small molecules on Ru, Rh and Ir, derived from measurements, the mean absolute error was 0.33 eV (29% of the mean size) in rev-vdW-DF2, 0.49 (43%) in r²SCAN+rVV10, 0.33 (29%) in optB88-vdW and 0.29 (25%) in RPBE. In rev-vdW-DF2, all of them were too strong. RPBE's error is mostly that of NH₃ and two alkanes, which it binds too weakly or not at all. In rev-vdW-DF2, 7 differences between them of over 0.2 eV (0.61 on average) were 25% off, and 100% had the right sign. So rev-vdW-DF2 missed our pass mark (0.2 eV and 25%, with differences under 50% off and 85% right in sign). Trends between faces are barely tested. No measured case had a halogen, a precursor or a large ligand, or was on Mo or a compound."], "this_network": {"fragments": 62, "steps": {"with a saddle": 83, "with no saddle on their lowest proposed path": 3, "with an estimated top": 6}, "layers": 12}, "how_steps_are_given": "Each functional's list is the reaction energy and the barrier (electronic, in eV), and log10 of the rate constant per second at 200, 300 and 400 °C. All are for the bare face, and count from reactants that lie apart, so crowding changes them. A rate is the constant times each reactant's coverage, and a landing's is for one site at its dose's pressure. The bonds and the prefactor are rev-vdW-DF2's, and the prefactor goes with the electronic barrier at 300 °C. The lists of fastest steps rank only scissions, chosen transfers and desorption, and not additions or most other reverse steps, which may be faster.", "cycle": {"simulation": "rev-vdW-DF2's at 400 °C", "outcome": "no growth of Ti5Si3, with solid SiC favoured", "route": "A closed route for one unit of film, which doesn't run at any useful rate. It's pieced together from the commonest steps in any of that simulation's cycles, with a preference for taking up a co-reactant and for ordinary by-products. On balance this route takes up no H2.", "net": {"reaction": "5 Ti(CH3)2Cp2(g) + 13 SiH4(g) → Ti5Si3(s) + 10 cyclo[CH(SiH3)CHCHCHCH](g) + 10/3 CH3CH2CH3(g) + 38/3 H2(g)", "electronic energy, and free energy at 200, 300 and 400 °C with each gas at 1 bar, in eV": {"rev-vdW-DF2": [0.29, -5.3, -6.39, -7.5], "r²SCAN+rVV10": [1.78, -3.81, -4.89, -6.01], "optB88-vdW": [1.42, -4.17, -5.25, -6.37], "RPBE": [-0.6, -6.19, -7.28, -8.39]}, "agreement": "The functionals agree on the sign at 300 °C, where they differ by up to 2.39 eV, or 40% of its mean size.", "by_other_methods": {"about": "Enthalpy at 298 K, partly from measurement. The gases and the solid's free atoms are in each method, in Gaussians, with rev-vdW-DF2's vibrations. The atoms condense by their elements' measured enthalpies of sublimation (CRC Handbook, 2000), and a compound forms from its elements in rev-vdW-DF2. It has no spin–orbit coupling, whose lowering of a heavy atom would put deposition further downhill. No rate or simulation uses it. Against the tabulated enthalpies of 12 reductions of gaseous halides and oxides by H₂, the mean absolute error was 0.46 eV (20% of the mean size) in ωB97M-V, 0.55 (23%) in ωB97M(2) and 0.35 (15%) in CCSD(T). So ωB97M-V missed our pass mark (0.5 eV and 15%). On the 26 reactions by which the slabs' methods were checked, the mean absolute error was 0.72 eV (21% of the mean size) in ωB97M-V, 0.85 (25%) in ωB97M(2) and 0.32 (9.4%) in CCSD(T). On the 3 that burn ligands, the mean absolute error was 1.68 eV (2.7% of the mean size) in ωB97M-V, 1.68 (2.7%) in ωB97M(2) and 0.32 (2.1%) in CCSD(T) (on the 1 that gave a value). No scored case had Rh or Ir.", "enthalpy_at_25_°C_eV": {"CCSD(T)": 0.81, "ωB97M-V": -2.12, "ωB97M(2)": 0.19}}}, "doses": [{"dose": "Ti(CH3)2Cp2", "sum": "5 Ti(CH3)2Cp2(g) + 3 Si* → Ti5Si3(s) + 10 cyclo[CCCCHCH]* + 10/3 CHCHC* + 160/3 H*", "steps": [{"step": "Ti(CH3)2Cp2(g) → Ti(CH3)2Cp2*", "times": "5", "rev-vdW-DF2": [-1.81, 0.0, 3.7, 3.7, 3.7], "r²SCAN+rVV10": [-1.92, 0.0, 3.7, 3.7, 3.7], "optB88-vdW": [-1.82, 0.0, 3.7, 3.7, 3.7], "RPBE": [-0.14, 0.0, 0.1, -0.1, -0.2]}, {"step": "Ti(CH3)2Cp2* → Ti(CH2)(CH3)Cp2* + H*", "times": "5", "note": "Its top isn't a converged saddle, but is held where a learned potential's was.", "rev-vdW-DF2": [-1.99, 0.57, 9.0, 9.7, 10.2], "r²SCAN+rVV10": [-1.88, 0.71, 7.5, 8.5, 9.2], "optB88-vdW": [-1.64, 0.69, 7.6, 8.6, 9.3], "RPBE": [-0.64, 1.22, 2.0, 3.9, 5.3], "log10_prefactor": 14.7}, {"step": "Ti(CH2)(CH3)Cp2* → Ti(CH3)Cp2* + CH2*", "times": "5", "rev-vdW-DF2": [-1.8, 1.02, 0.2, 2.4, 3.9], "r²SCAN+rVV10": [-1.89, 0.95, 0.9, 3.0, 4.4], "optB88-vdW": [-1.75, 0.77, 2.9, 4.6, 5.8], "RPBE": [-1.6, 0.31, 7.7, 8.6, 9.2], "bonds_at_the_saddle": "Ti–C 3.02 Å", "log10_prefactor": 11.3}, {"step": "Ti(CH3)Cp2* → TiCp2* + CH3*", "times": "5", "rev-vdW-DF2": [-0.87, 0.62, 7.0, 8.1, 8.9], "r²SCAN+rVV10": [-0.93, 0.71, 6.0, 7.3, 8.2], "optB88-vdW": [-0.86, 0.6, 7.2, 8.3, 9.0], "RPBE": [-0.85, 0.56, 7.5, 8.6, 9.3], "bonds_at_the_saddle": "Ti–C 3.20 Å", "log10_prefactor": 13.5}, {"step": "TiCp2* → Ti(cyclo[CCHCHCHCH])(Cp)* + H*", "times": "5", "rev-vdW-DF2": [-1.16, 0.76, 4.8, 6.2, 7.1], "r²SCAN+rVV10": [-1.19, 0.68, 5.7, 6.9, 7.7], "optB88-vdW": [-1.13, 0.78, 4.6, 6.0, 7.0], "RPBE": [-1.44, 0.55, 7.1, 8.1, 8.8], "bonds_at_the_saddle": "C–H 1.48 Å", "log10_prefactor": 12.9}, {"step": "Ti(cyclo[CCHCHCHCH])(Cp)* → Ti(Cp)* + cyclo[CCHCHCHCH]*", "times": "5", "note": "Its top isn't a converged saddle, but is held where a learned potential's was.", "rev-vdW-DF2": [0.05, 0.7, 6.1, 7.2, 8.0], "r²SCAN+rVV10": [0.02, 0.66, 6.6, 7.6, 8.3], "optB88-vdW": [0.05, 0.69, 6.3, 7.3, 8.1], "RPBE": [-0.12, 1.0, 2.9, 4.5, 5.7], "log10_prefactor": 13.3}, {"step": "Ti(Cp)* → Ti(cyclo[CCHCHCHCH])* + H*", "times": "5", "rev-vdW-DF2": [-0.74, 0.77, 5.8, 6.9, 7.7], "r²SCAN+rVV10": [-0.78, 0.84, 5.1, 6.4, 7.3], "optB88-vdW": [-0.58, 0.88, 4.6, 6.0, 6.9], "RPBE": [-0.17, 1.09, 2.4, 4.2, 5.4], "bonds_at_the_saddle": "C–H 1.52 Å", "log10_prefactor": 13.7}, {"step": "Ti(cyclo[CCHCHCHCH])* → Ti* + cyclo[CCHCHCHCH]*", "times": "5", "rev-vdW-DF2": [0.32, 0.75, 4.6, 5.9, 6.9], "r²SCAN+rVV10": [0.43, 0.9, 3.0, 4.6, 5.8], "optB88-vdW": [0.36, 0.74, 4.7, 6.1, 7.1], "RPBE": [0.55, 0.95, 2.5, 4.3, 5.5], "bonds_at_the_saddle": "Ti–C 3.96 Å", "log10_prefactor": 12.6}, {"step": "cyclo[CCHCHCHCH]* → cyclo[CCCHCHCH]* + H*", "times": "10", "rev-vdW-DF2": [-1.62, 0.3, 10.9, 11.2, 11.5], "r²SCAN+rVV10": [-1.73, 0.31, 10.7, 11.1, 11.4], "optB88-vdW": [-1.61, 0.34, 10.4, 10.8, 11.1], "RPBE": [-1.49, 0.37, 10.1, 10.6, 10.9], "bonds_at_the_saddle": "C–H 1.44 Å", "log10_prefactor": 13.8}, {"step": "cyclo[CCCHCHCH]* → cyclo[CCCCHCH]* + H*", "times": "10", "rev-vdW-DF2": [-0.99, 1.29, 0.8, 2.9, 4.4], "r²SCAN+rVV10": [-1.05, 1.36, 0.0, 2.2, 3.8], "optB88-vdW": [-0.93, 1.37, -0.1, 2.2, 3.8], "RPBE": [-0.78, 1.44, -0.9, 1.5, 3.3], "bonds_at_the_saddle": "C–H 1.68 Å", "log10_prefactor": 14.2}, {"step": "CH3* → CH2* + H*", "times": "5", "rev-vdW-DF2": [-0.64, 1.09, 3.4, 5.2, 6.5], "r²SCAN+rVV10": [-0.66, 1.12, 3.1, 4.9, 6.2], "optB88-vdW": [-0.59, 1.14, 2.8, 4.7, 6.1], "RPBE": [-0.45, 1.13, 2.9, 4.8, 6.1], "bonds_at_the_saddle": "C–H 1.54 Å", "log10_prefactor": 14.8}, {"step": "CH2* → CH* + H*", "times": "10", "rev-vdW-DF2": [-0.99, 0.52, 7.9, 8.8, 9.3], "r²SCAN+rVV10": [-1.1, 0.53, 7.8, 8.6, 9.2], "optB88-vdW": [-1.02, 0.53, 7.8, 8.7, 9.3], "RPBE": [-1.0, 0.49, 8.2, 9.0, 9.6], "bonds_at_the_saddle": "C–H 1.58 Å", "log10_prefactor": 13.3}, {"step": "2 CH* → C2H2*", "times": "10/3", "rev-vdW-DF2": [-0.47, 1.39, -2.3, 0.3, 2.1], "r²SCAN+rVV10": [-0.4, 1.49, -3.4, -0.6, 1.3], "optB88-vdW": [-0.41, 1.38, -2.3, 0.3, 2.2], "RPBE": [-0.48, 1.34, -1.8, 0.7, 2.5], "bonds_at_the_saddle": "C–C 2.36 Å", "log10_prefactor": 12.5}, {"step": "C2H2* → CHC* + H*", "times": "10/3", "rev-vdW-DF2": [-0.62, 1.06, 3.1, 4.8, 6.1], "r²SCAN+rVV10": [-0.68, 1.11, 2.6, 4.4, 5.7], "optB88-vdW": [-0.62, 1.12, 2.5, 4.4, 5.7], "RPBE": [-0.54, 1.12, 2.4, 4.3, 5.7], "bonds_at_the_saddle": "C–H 1.56 Å", "log10_prefactor": 14.2}, {"step": "CHC* + CH* → CHCHC*", "times": "10/3", "rev-vdW-DF2": [0.87, 2.06, -9.7, -5.8, -3.1], "r²SCAN+rVV10": [0.98, 2.25, -11.8, -7.5, -4.6], "optB88-vdW": [0.86, 2.11, -10.3, -6.3, -3.5], "RPBE": [0.77, 2.11, -10.2, -6.2, -3.5], "bonds_at_the_saddle": "C–C 1.91 Å", "log10_prefactor": 12.3}, {"step": "Ti* → Ti(s)", "times": "5", "reaction_energy_eV": {"rev-vdW-DF2": 0.0, "r²SCAN+rVV10": -0.03, "optB88-vdW": -0.03, "RPBE": 0.03}}, {"step": "Ti(s) + Si* → TiSi(s)", "times": "5", "reaction_energy_eV": {"rev-vdW-DF2": -1.29, "r²SCAN+rVV10": -1.45, "optB88-vdW": -1.22, "RPBE": -1.39}}, {"step": "5/2 TiSi(s) → 1/2 Ti5Si3(s) + Si*", "times": "2", "reaction_energy_eV": {"rev-vdW-DF2": 0.51, "r²SCAN+rVV10": 0.6, "optB88-vdW": 0.47, "RPBE": 0.6}}]}, {"dose": "SiH4", "sum": "10 cyclo[CCCCHCH]* + 10/3 CHCHC* + 13 SiH4(g) + 28 H* → 10 cyclo[CH(SiH3)CHCHCHCH](g) + 10/3 CH3CH2CH3(g) + 3 Si*", "steps": [{"step": "SiH4(g) → SiH4*", "times": "13", "rev-vdW-DF2": [-2.4, 0.0, 5.2, 5.1, 5.1], "r²SCAN+rVV10": [-2.57, 0.0, 5.2, 5.1, 5.1], "optB88-vdW": [-2.27, 0.0, 5.2, 5.1, 5.1], "RPBE": [-1.66, 0.0, 5.2, 5.1, 5.1]}, {"step": "SiH4* → SiH3* + H*, with no saddle by assumption", "times": "13", "note": "Many starts of SiH4* fell apart as they relaxed on the learned potential PET-MAD, so the simulation lets it split and rejoin with no saddle, beside any path that has one. DFT didn't test that.", "reaction_energy_eV": {"rev-vdW-DF2": -1.04, "r²SCAN+rVV10": -1.08, "optB88-vdW": -1.04, "RPBE": -0.99}}, {"step": "SiH3* → SiH2* + H*", "times": "13", "rev-vdW-DF2": [-0.64, 0.56, 7.4, 8.4, 9.1], "r²SCAN+rVV10": [-0.66, 0.68, 6.1, 7.3, 8.2], "optB88-vdW": [-0.6, 0.59, 7.2, 8.2, 8.9], "RPBE": [-0.5, 0.75, 5.5, 6.8, 7.7], "bonds_at_the_saddle": "Si–H 2.02 Å", "log10_prefactor": 13.4}, {"step": "SiH2* → SiH* + H*", "times": "3", "rev-vdW-DF2": [-0.86, 0.38, 9.8, 10.5, 10.9], "r²SCAN+rVV10": [-0.9, 0.35, 10.1, 10.7, 11.1], "optB88-vdW": [-0.84, 0.41, 9.5, 10.2, 10.7], "RPBE": [-0.8, 0.33, 10.3, 10.9, 11.3], "bonds_at_the_saddle": "Si–H 2.12 Å", "log10_prefactor": 13.8}, {"step": "SiH* → Si* + H*", "times": "3", "rev-vdW-DF2": [-0.9, 0.25, 10.6, 11.0, 11.3], "r²SCAN+rVV10": [-0.99, 0.23, 10.7, 11.1, 11.4], "optB88-vdW": [-0.88, 0.27, 10.3, 10.7, 11.1], "RPBE": [-0.83, 0.26, 10.5, 10.9, 11.2], "bonds_at_the_saddle": "Si–H 2.11 Å", "log10_prefactor": 13.2}, {"step": "cyclo[CCCCHCH]* + H* → cyclo[CCCHCHCH]*", "times": "10", "rev-vdW-DF2": [0.99, 2.27, -10.6, -6.4, -3.4], "r²SCAN+rVV10": [1.05, 2.41, -12.0, -7.6, -4.5], "optB88-vdW": [0.93, 2.3, -10.9, -6.6, -3.6], "RPBE": [0.78, 2.22, -10.0, -5.9, -3.0], "bonds_at_the_saddle": "C–H 1.68 Å", "log10_prefactor": 13.6}, {"step": "cyclo[CCCHCHCH]* + H* → cyclo[CCHCHCHCH]*", "times": "10", "rev-vdW-DF2": [1.62, 1.91, -6.7, -3.2, -0.8], "r²SCAN+rVV10": [1.73, 2.04, -8.1, -4.3, -1.7], "optB88-vdW": [1.61, 1.95, -7.1, -3.6, -1.0], "RPBE": [1.49, 1.86, -6.1, -2.7, -0.3], "bonds_at_the_saddle": "C–H 1.44 Å", "log10_prefactor": 13.6}, {"step": "cyclo[CCHCHCHCH]* + H* → (Cp)*", "times": "10", "rev-vdW-DF2": [0.9, 1.66, -4.7, -1.6, 0.6], "r²SCAN+rVV10": [1.01, 1.79, -6.0, -2.7, -0.4], "optB88-vdW": [0.83, 1.65, -4.6, -1.5, 0.7], "RPBE": [0.69, 1.54, -3.4, -0.5, 1.5], "bonds_at_the_saddle": "C–H 1.53 Å", "log10_prefactor": 13.0}, {"step": "(Cp)* + SiH2* → cyclo[CH(SiH2)CHCHCHCH]*", "times": "10", "rev-vdW-DF2": [1.04, 1.38, -1.4, 1.1, 2.9], "r²SCAN+rVV10": [0.99, 1.32, -0.8, 1.7, 3.4], "optB88-vdW": [0.94, 1.4, -1.7, 0.9, 2.7], "RPBE": [0.57, 1.3, -0.5, 1.8, 3.5], "bonds_at_the_saddle": "Si–C 2.42 Å", "log10_prefactor": 13.3}, {"step": "cyclo[CH(SiH2)CHCHCHCH]* + H* → cyclo[CH(SiH3)CHCHCHCH]*, with no saddle by assumption", "times": "10", "note": "Many starts of cyclo[CH(SiH3)CHCHCHCH]* fell apart as they relaxed on the learned potential PET-MAD, so the simulation lets it split and rejoin with no saddle, beside any path that has one. DFT didn't test that.", "reaction_energy_eV": {"rev-vdW-DF2": 1.32, "r²SCAN+rVV10": 1.37, "optB88-vdW": 1.27, "RPBE": 0.93}}, {"step": "cyclo[CH(SiH3)CHCHCHCH]* → cyclo[CH(SiH3)CHCHCHCH](g)", "times": "10", "rev-vdW-DF2": [2.68, 2.68, -10.0, -5.1, -1.7], "r²SCAN+rVV10": [2.84, 2.84, -11.8, -6.6, -3.0], "optB88-vdW": [2.58, 2.58, -9.0, -4.3, -1.0], "RPBE": [1.64, 1.64, 1.1, 4.0, 6.1], "log10_prefactor": 18.4}, {"step": "CHCHC* + H* → CH2CHC*", "times": "10/3", "rev-vdW-DF2": [1.35, 2.09, -8.7, -4.8, -2.1], "r²SCAN+rVV10": [1.45, 2.23, -10.2, -6.1, -3.2], "optB88-vdW": [1.31, 2.14, -9.2, -5.2, -2.5], "RPBE": [1.19, 2.06, -8.3, -4.5, -1.9], "bonds_at_the_saddle": "C–H 1.49 Å", "log10_prefactor": 13.6}, {"step": "CH2CHC* + H* → CH3CHC*", "times": "10/3", "rev-vdW-DF2": [0.97, 1.62, -3.6, -0.6, 1.5], "r²SCAN+rVV10": [1.05, 1.74, -4.8, -1.6, 0.7], "optB88-vdW": [0.97, 1.64, -3.8, -0.7, 1.4], "RPBE": [0.87, 1.56, -2.9, 0.0, 2.0], "bonds_at_the_saddle": "C–H 1.78 Å", "log10_prefactor": 13.7}, {"step": "CH3CHC* + H* → CH3CH2C*", "times": "10/3", "rev-vdW-DF2": [0.86, 1.66, -3.9, -0.8, 1.3], "r²SCAN+rVV10": [0.88, 1.75, -5.0, -1.7, 0.6], "optB88-vdW": [0.8, 1.62, -3.5, -0.5, 1.6], "RPBE": [0.56, 1.44, -1.6, 1.0, 2.9], "bonds_at_the_saddle": "C–H 1.83 Å", "log10_prefactor": 13.7}, {"step": "CH3CH2C* + H* → CH3CH2CH*", "times": "10/3", "rev-vdW-DF2": [1.07, 1.54, -3.1, -0.3, 1.8], "r²SCAN+rVV10": [1.18, 1.66, -4.4, -1.3, 0.8], "optB88-vdW": [1.08, 1.59, -3.6, -0.7, 1.4], "RPBE": [1.01, 1.53, -3.0, -0.2, 1.8], "bonds_at_the_saddle": "C–H 1.56 Å", "log10_prefactor": 13.3}, {"step": "CH3CH2CH* + H* → CH3CH2CH2*", "times": "10/3", "rev-vdW-DF2": [0.74, 1.72, -5.0, -1.8, 0.4], "r²SCAN+rVV10": [0.77, 1.84, -6.2, -2.8, -0.4], "optB88-vdW": [0.71, 1.7, -4.8, -1.6, 0.6], "RPBE": [0.57, 1.69, -4.6, -1.5, 0.7], "bonds_at_the_saddle": "C–H 1.95 Å", "log10_prefactor": 13.3}, {"step": "CH3CH2CH2* + H* → CH3CH2CH3*", "times": "10/3", "rev-vdW-DF2": [1.89, 2.21, -9.9, -5.8, -2.9], "r²SCAN+rVV10": [1.99, 2.35, -11.4, -7.0, -3.9], "optB88-vdW": [1.8, 2.21, -9.9, -5.8, -2.8], "RPBE": [1.45, 2.15, -9.3, -5.3, -2.4], "bonds_at_the_saddle": "C–H 1.46 Å", "log10_prefactor": 13.7}, {"step": "CH3CH2CH3* → CH3CH2CH3(g)", "times": "10/3", "rev-vdW-DF2": [0.48, 0.48, 11.6, 12.4, 12.9], "r²SCAN+rVV10": [0.54, 0.54, 11.0, 11.8, 12.4], "optB88-vdW": [0.51, 0.51, 11.4, 12.2, 12.7], "RPBE": [-0.24, 0.0, 13.0, 13.1, 13.1], "log10_prefactor": 16.6}]}, {"dose": "H2", "sum": "76/3 H* → 38/3 H2(g)", "steps": [{"step": "2 H* → H2*", "times": "38/3", "rev-vdW-DF2": [2.3, 2.41, -12.1, -7.6, -4.4], "r²SCAN+rVV10": [2.49, 2.59, -14.1, -9.2, -5.8], "optB88-vdW": [2.28, 2.4, -12.1, -7.5, -4.4], "RPBE": [2.16, 2.29, -10.9, -6.5, -3.5], "bonds_at_the_saddle": "H–H 0.84 Å", "log10_prefactor": 13.6}, {"step": "H2* → H2(g)", "times": "38/3", "rev-vdW-DF2": [0.38, 0.38, 10.9, 11.4, 11.8], "r²SCAN+rVV10": [0.42, 0.42, 10.5, 11.1, 11.5], "optB88-vdW": [0.36, 0.36, 11.2, 11.7, 12.0], "RPBE": [0.17, 0.17, 13.0, 13.1, 13.1], "log10_prefactor": 14.8}]}]}, "competing_reactions": {"fastest_steps_of_each_reactant_and_ligand": {"Ti(CH3)2Cp2*": [{"step": "Ti(CH3)2Cp2* → Ti(CH2)(CH3)Cp2* + H*", "values": "as above"}, {"step": "Ti(CH3)2Cp2* → Ti(cyclo[CCHCHCHCH])(CH3)2(Cp)* + H*", "rev-vdW-DF2": [-1.57, 0.46, 8.7, 9.4, 9.9], "r²SCAN+rVV10": [-1.55, 0.54, 7.9, 8.7, 9.3], "optB88-vdW": [-1.44, 0.47, 8.6, 9.3, 9.8], "RPBE": [-0.82, 0.74, 5.7, 6.9, 7.8], "bonds_at_the_saddle": "C–H 1.72 Å", "log10_prefactor": 13.4}, {"step": "Ti(CH3)2Cp2* → Ti(CH3)2(Cp)* + (Cp)*", "note": "Its top isn't a converged saddle, but is held where a learned potential's was.", "rev-vdW-DF2": [-2.51, 8.4, 9.2, 9.7], "r²SCAN+rVV10": [-2.44, 0.42, 8.6, 9.3, 9.8], "optB88-vdW": [-2.22, 0.42, 8.6, 9.4, 9.9], "RPBE": [-1.46, 8.4, 9.2, 9.7], "log10_prefactor": 13.1}, {"step": "Ti(CH3)2Cp2* → Ti(CH3)2Cp2(g)", "rev-vdW-DF2": [1.81, 1.81, -1.1, 2.2, 4.6], "r²SCAN+rVV10": [1.92, 1.92, -2.3, 1.3, 3.7], "optB88-vdW": [1.82, 1.82, -1.2, 2.2, 4.5], "RPBE": [0.14, 0.14, 13.0, 13.1, 13.1], "log10_prefactor": 18.2}], "SiH4*": [{"step": "SiH4* → SiH3* + H*, with no saddle by assumption", "values": "as above"}, {"step": "SiH4* → SiH3* + H*", "rev-vdW-DF2": [-1.04, 0.42, 9.0, 9.7, 10.3], "r²SCAN+rVV10": [-1.08, 0.48, 8.3, 9.2, 9.8], "optB88-vdW": [-1.04, 0.43, 8.9, 9.6, 10.2], "RPBE": [-0.99, 0.48, 8.4, 9.2, 9.8], "bonds_at_the_saddle": "Si–H 2.81 Å", "log10_prefactor": 13.4}, {"step": "SiH4* → SiH4(g)", "rev-vdW-DF2": [2.4, 2.4, -8.9, -4.5, -1.4], "r²SCAN+rVV10": [2.57, 2.57, -10.7, -6.0, -2.7], "optB88-vdW": [2.27, 2.27, -7.5, -3.3, -0.4], "RPBE": [1.66, 1.66, -0.9, 2.1, 4.2], "log10_prefactor": 16.6}], "H2*": [{"step": "H2* → 2 H*", "rev-vdW-DF2": [-2.3, 0.1, 11.6, 11.7, 11.8], "r²SCAN+rVV10": [-2.49, 0.1, 11.6, 11.8, 11.9], "optB88-vdW": [-2.28, 0.12, 11.4, 11.6, 11.7], "RPBE": [-2.16, 0.12, 11.4, 11.6, 11.7], "bonds_at_the_saddle": "H–H 0.84 Å", "log10_prefactor": 12.7}, {"step": "H2* → H2(g)", "values": "as above"}], "CH3*": [{"step": "CH3* → CH2* + H*", "values": "as above"}, {"step": "CH3* → CH3(g)", "rev-vdW-DF2": [3.22, 3.22, -16.3, -10.5, -6.4], "r²SCAN+rVV10": [3.15, 3.15, -15.5, -9.9, -5.9], "optB88-vdW": [3.12, 3.12, -15.3, -9.7, -5.7], "RPBE": [2.5, 2.5, -8.7, -4.2, -1.1], "log10_prefactor": 17.8}], "(Cp)*": [{"step": "(Cp)* → cyclo[CCHCHCHCH]* + H*", "rev-vdW-DF2": [-0.9, 0.76, 6.1, 7.3, 8.1], "r²SCAN+rVV10": [-1.01, 0.78, 5.9, 7.1, 8.0], "optB88-vdW": [-0.83, 0.82, 5.4, 6.8, 7.7], "RPBE": [-0.69, 0.85, 5.1, 6.5, 7.4], "bonds_at_the_saddle": "C–H 1.53 Å", "log10_prefactor": 14.0}]}, "the_precursor_alone": {"about": "One dose and purge of the precursor on the clean face at 400 °C, in rev-vdW-DF2's simulation.", "gases_given_off_less_taken_up_per_nm2": {"H2(g)": 3.4, "Ti(CH3)2Cp2(g)": -0.81}, "left_on_each_nm2": {"H*": 2.1, "cyclo[CCCCHCH]*": 1.6, "C*": 0.82, "Ti*": 0.81, "C2H2*": 0.39}, "one_of_its_routes": "Ti(CH3)2Cp2(g) → Ti* + 2 cyclo[CCCCHCH]* + 5 H2(g) + C2H2*", "steps": [{"step": "Ti(CH3)2Cp2(g) → Ti(CH3)2Cp2*", "values": "as above"}, {"step": "Ti(CH3)2Cp2* → Ti(CH3)2(Cp)* + (Cp)*", "values": "as above"}, {"step": "Ti(CH3)2(Cp)* → Ti(CH3)(Cp)* + CH3*", "rev-vdW-DF2": [-0.91, 0.41, 7.9, 8.6, 9.2], "r²SCAN+rVV10": [-0.93, 0.49, 7.1, 8.0, 8.6], "optB88-vdW": [-0.85, 7.6, 8.4, 9.0], "RPBE": [-0.77, 0.49, 7.0, 7.9, 8.6], "bonds_at_the_saddle": "Ti–C 2.78 Å", "log10_prefactor": 12.3}, {"step": "Ti(CH3)(Cp)* → Ti(Cp)* + CH3*", "rev-vdW-DF2": [-0.81, 0.61, 6.2, 7.5, 8.4], "r²SCAN+rVV10": [-0.83, 0.68, 5.4, 6.9, 7.9], "optB88-vdW": [-0.84, 0.6, 6.4, 7.6, 8.5], "RPBE": [-1.29, 0.27, 9.9, 10.5, 11.0], "bonds_at_the_saddle": "Ti–C 2.62 Å", "log10_prefactor": 12.9}, {"step": "Ti(Cp)* → Ti(cyclo[CCHCHCHCH])* + H*", "values": "as above"}, {"step": "Ti(cyclo[CCHCHCHCH])* → Ti* + cyclo[CCHCHCHCH]*", "values": "as above"}, {"step": "(Cp)* → cyclo[CCHCHCHCH]* + H*", "values": "as above"}, {"step": "cyclo[CCHCHCHCH]* → cyclo[CCCHCHCH]* + H*", "times": "2", "values": "as above"}, {"step": "cyclo[CCCHCHCH]* → cyclo[CCCCHCH]* + H*", "times": "2", "values": "as above"}, {"step": "CH3* → CH2* + H*", "times": "2", "values": "as above"}, {"step": "CH2* → CH* + H*", "times": "2", "values": "as above"}, {"step": "2 CH* → C2H2*", "values": "as above"}, {"step": "2 H* → H2*", "times": "5", "values": "as above"}, {"step": "H2* → H2(g)", "times": "5", "values": "as above"}]}, "by_thermodynamics": {"about": "Each reactant's most favourable overall reaction by itself or with the film, whatever its rate, among the calculated solids and this network's gases, by rev-vdW-DF2's free energy at 300 °C.", "Ti(CH3)2Cp2": {"reaction": "76/5 Ti5Si3(s) + Ti(CH3)2Cp2(g) → 57/5 Ti5Si4(s) + 8 TiH2(s) + 12 TiC(s)", "electronic energy, and free energy at 200, 300 and 400 °C with each gas at 1 bar, in eV": {"rev-vdW-DF2": [-22.35, -21.2, -20.69, -20.15], "r²SCAN+rVV10": [-23.09, -21.93, -21.42, -20.89], "optB88-vdW": [-23.26, -22.11, -21.6, -21.06], "RPBE": [-13.84, -12.68, -12.17, -11.64]}, "agreement": "The functionals agree on the sign at 300 °C, where they differ by up to 9.43 eV, or 50% of its mean size."}, "SiH4": {"reaction": "13/5 Ti5Si3(s) + SiH4(g) → 11/5 Ti5Si4(s) + 2 TiH2(s)", "electronic energy, and free energy at 200, 300 and 400 °C with each gas at 1 bar, in eV": {"rev-vdW-DF2": [-3.05, -1.99, -1.78, -1.58], "r²SCAN+rVV10": [-3.14, -2.07, -1.87, -1.66], "optB88-vdW": [-3.02, -1.95, -1.75, -1.54], "RPBE": [-1.92, -0.85, -0.65]}}, "H2": "none"}, "decomposition_in_the_gas": {"method": "Single points in Gaussian bases in our DFT code, on PBE0-D3(BJ) structures, for the single steps that a search with the learned potential OrbMol-v2 found likeliest. Saddles have transition-state theory's rates, and bonds that break without one a ceiling, from rejoining at every collision. The rates are for 10 Pa of the vapour in 100 Pa of N2, and are forward ones alone, so less is lost where the products rejoin. Surfaces, chains and routes of several steps aren't counted, and can be far faster. Against 5 measured rates of silanes' and aluminium alkyls' eliminations at high pressure, the rates were off by a mean factor of 18.1 in ωB97M-V, 19.8 in PBE0-D3(BJ) and 86.0 in r²SCAN-D4. As free-energy barriers, in ωB97M-V, 8 differences between them of over 0.2 eV (0.68 on average) were 29% off, and 100% had the right sign. So ωB97M-V missed our pass mark (tenfold, with differences under 50% off and 85% right in sign). No transition metal's rate was checked, nor the slowing at low pressure. These rates aren't in the simulation.", "Ti(CH3)2Cp2": {"fastest_at_400_°C": "Ti(CH3)2Cp2 → Ti(CH3)Cp2 + CH3", "log10 of a ceiling on the calculated channels' forward rate per second at 200, 300 and 400 °C": {"ωB97M-V": [1.0, 4.1, 6.0], "PBE0-D3(BJ)": [1.0, 4.1, 6.0], "r²SCAN-D4": [0.5, 3.6, 5.8], "ωB97M(2)": [-0.6, 2.1, 4.5], "CCSD(T)": [-0.4, 2.2, 4.4]}}, "SiH4": {"fastest_at_400_°C": "SiH4 → SiH2 + H2", "doubts": ["This molecule is one of the check's. At 837 °C and high pressure, ωB97M-V's rate for single molecules is 7.4 times too slow."], "log10 of the calculated channels' forward rate per second at 200, 300 and 400 °C": {"ωB97M-V": [-13.9, -9.4, -6.3], "PBE0-D3(BJ)": [-14.8, -10.2, -6.9], "r²SCAN-D4": [-15.2, -10.5, -7.2], "ωB97M(2)": [-14.9, -10.2, -7.0], "CCSD(T)": [-14.4, -9.8, -6.7]}}, "H2": {"fastest_at_400_°C": "H2 → 2 H", "log10 of a ceiling on the calculated channels' forward rate per second at 200, 300 and 400 °C": {"ωB97M-V": [-39.8, -31.6, -25.8], "PBE0-D3(BJ)": [-38.0, -30.1, -24.5], "r²SCAN-D4": [-39.4, -31.3, -25.6], "ωB97M(2)": [-39.8, -31.6, -25.8], "CCSD(T)": [-40.2, -31.9, -26.1]}}}}, "simulated_growth": {"about": "Simulated every 25 °C. Growth is the metal's atoms a nm² in the last cycle, and counts from 0.15. It's unlimited, as in chemical vapour deposition, if it's over 30 or if a dose of the precursor by itself still deposits over a quarter as much after 200 to 1,900 s of it, on the shared steps, which lack any traps or routes that this cycle's add. That deposit may then still be changing, by tenfold or more. What one reactant deposits otherwise is named at about that share, and etching is a net loss of the metal. Such rates assume an endless supply of gas. Self-limited growth needn't be saturated, since the cycle may clear the residues that stop a reactant by itself. A window is where growth is self-limited, the metal's share of the deposit is within 9 at.% of the film's, the precursor doesn't go on depositing with its residues, and no foreign solid is named. One is named only if it's favoured at the end of every dose (in unlimited growth, of the precursor's), among the elements and the incomplete set of compounds, nearly all binary, that were calculated. The face also has to hold over one atom a nm² of each of its foreign elements, even if only in whole ligands, so a solid may be favoured within a window too. Of several, the one that gains most for each of its atoms is named, though another may be more stable. All four functionals put every checked deposition from a halide, a carbonyl or RuO4 too far uphill, by about half of its enthalpy's mean size, so a lack of growth, or etching, may be false even where they agree.", "doubt": "The precursor's carbon has no sink in the model's main runs, so any that stays shuts the face, and limits the growth by assumption. A lack of deposition by the precursor alone, or a window's upper end, is therefore no sign that it's stable. In the other limit, if its carbon can also become graphite with no barrier, which may be too easy, the precursor alone still stops up to 650 °C in rev-vdW-DF2. Other residues, or fragments that don't reach bare C, can still shut the face, so that is no sign of stability either. Near or below the simulated amounts of C*, DFT's layers rebuild the face or react, so their saturation is unsure, and a real face may go on reacting.", "rev-vdW-DF2": {"outcomes": {"50 to 150 °C": "no growth of Ti5Si3, with solid TiC favoured", "175 to 200 °C": "no growth of Ti5Si3", "225 to 650 °C": "no growth of Ti5Si3, with solid SiC favoured"}, "°C": [100, 150, 200, 250, 300, 350, 400], "Ti in a cycle": [0, 0, 0, 0, 0, 0, 0], "Si in a cycle": [0, 0.01, 0, 0, 0, 0, 0], "Ti from the precursor alone, with no sink for its carbon": [0, 0, 0, 0, 0, 0, 0], "Ti from the precursor alone, if its residues can form solids, and its carbon graphite, with no barrier": [0, 0, 0, 0, 0, 0, 0], "C left in broken ligands by its first dose": [9.3, 9.4, 9.4, 9.1, 9.2, 10, 9.8], "at_400_°C_where_the_cycles_give_no_growth": {"left_on_each_nm2": {"Si*": 17, "C*": 3.7, "H*": 2.1, "CHCHC*": 1.1}}}, "r²SCAN+rVV10": {"outcomes": {"50 to 200 °C": "no growth of Ti5Si3, with solid TiC favoured", "225 to 250 °C": "no growth of Ti5Si3", "275 to 650 °C": "no growth of Ti5Si3, with solid SiC favoured"}, "°C": [100, 150, 200, 250, 300, 350, 400], "Ti in a cycle": [0, 0, 0, 0, 0, 0, 0], "Si in a cycle": [0, 0, 0.023, 0.0096, 0, 0, 0], "Ti from the precursor alone, with no sink for its carbon": [0, 0, 0, 0, 0, 0, 0], "Ti from the precursor alone, if its residues can form solids, and its carbon graphite, with no barrier": [0, 0, 0, 0, 0, 0, 0], "still_changing_in_the_last_cycle": "250 °C", "C left in broken ligands by its first dose": [9.0, 9.5, 9.6, 9.2, 9.1, 9.5, 10], "at_400_°C_where_the_cycles_give_no_growth": {"left_on_each_nm2": {"Si*": 17, "H*": 2.1, "C*": 2.0, "cyclo[CCCCHCH]*": 1.5}}}, "optB88-vdW": {"outcomes": {"50 to 150 °C": "no growth of Ti5Si3, with solid TiC favoured", "175 to 200 °C": "no growth of Ti5Si3", "225 to 650 °C": "no growth of Ti5Si3, with solid SiC favoured"}, "°C": [100, 150, 200, 250, 300, 350, 400], "Ti in a cycle": [0, 0, 0, 0, 0, 0, 0], "Si in a cycle": [0, 0.013, 0.068, 0, 0, 0, 0], "Ti from the precursor alone, with no sink for its carbon": [0, 0, 0, 0, 0, 0, 0], "Ti from the precursor alone, if its residues can form solids, and its carbon graphite, with no barrier": [0, 0, 0, 0, 0, 0, 0], "still_changing_in_the_last_cycle": "175 to 200 °C", "C left in broken ligands by its first dose": [9.3, 9.4, 9.4, 9.2, 9.6, 11, 10], "at_400_°C_where_the_cycles_give_no_growth": {"left_on_each_nm2": {"Si*": 17, "C*": 2.8, "H*": 2.1, "cyclo[CCCCHCH]*": 1.1}}}, "RPBE": {"outcomes": {"50 to 400 °C": "no growth of Ti5Si3", "425 °C": "no growth of Ti5Si3, with solid SiC favoured", "450 °C": "no growth of Ti5Si3", "475 °C": "no growth of Ti5Si3, with solid SiC favoured", "500 °C": "no growth of Ti5Si3", "525 to 650 °C": "no growth of Ti5Si3, with solid SiC favoured"}, "°C": [100, 150, 200, 250, 300, 350, 400], "Ti in a cycle": [0, 0, 0, 0, 0, 0, 0], "Si in a cycle": [0, 0, 0.074, 0, 0, 0, 0], "Ti from the precursor alone, with no sink for its carbon": [0, 0, 0, 0, 0, 0, 0], "Ti from the precursor alone, if its residues can form solids, and its carbon graphite, with no barrier": [0, 0, 0, 0, 0, 0, 0], "still_changing_in_the_last_cycle": "175 to 200 °C", "C left in broken ligands by its first dose": [0, 0.0052, 0.011, 0.02, 0.034, 0.052, 0.079], "at_400_°C_where_the_cycles_give_no_growth": {"left_on_each_nm2": {"Si*": 17, "C*": 2.1, "H*": 2.1}}}, "rev-vdW-DF2, if every adsorbate crowds every other": {"50 to 150 °C": "no growth of Ti5Si3, with solid TiC favoured", "175 °C": "no growth of Ti5Si3", "200 °C": "no growth of Ti5Si3, with solid TiC favoured", "225 to 300 °C": "no growth of Ti5Si3", "325 to 650 °C": "no growth of Ti5Si3, with solid SiC favoured"}}, "one_simulated_cycle": {"about": "Cycle 100 of rev-vdW-DF2's simulation at 400 °C, on each nm². Only the largest amounts are given.", "doses": [{"dose": "Ti(CH3)2Cp2", "gases_given_off_less_taken_up": {}, "left_after_its_purge": {"Si*": 17, "C*": 3.7, "H*": 2.1, "CHCHC*": 1.1, "cyclo[CCCCHCH]*": 0.55}, "change_in_solids": {}}, {"dose": "SiH4", "gases_given_off_less_taken_up": {}, "left_after_its_purge": {"Si*": 17, "C*": 3.7, "H*": 2.1, "CHCHC*": 1.1, "cyclo[CCCCHCH]*": 0.55}, "change_in_solids": {}}, {"dose": "H2", "gases_given_off_less_taken_up": {"H2(g)": -0.0087}, "left_after_its_purge": {"Si*": 17, "C*": 3.7, "H*": 2.1, "CHCHC*": 1.1, "cyclo[CCCCHCH]*": 0.55}, "change_in_solids": {}}]}, "simulated_window_up_to_400_°C": {"rev-vdW-DF2": "none", "r²SCAN+rVV10": "none", "optB88-vdW": "none", "RPBE": "none", "agreement": "No functional has one.", "rev-vdW-DF2, if every adsorbate crowds every other": "none"}}